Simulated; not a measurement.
{"formula": "CuNb13O33", "space_group": "C2/m", "property": "point defect", "of": {"defect": "Cl on O's site", "site": ["O", "4i", 0.1959, 0, 0.5267]}, "method": {"name": "HSE06 supercell at one k-point, with the atoms held where r²SCAN left them after a search in PBEsol, and corrected for its size", "program": "VASP 6.6.1, with our DFT code for the band gap and the permittivities, and pydefect 0.10.1 for the correction"}, "notes": ["Only the nearest neighbours are listed, so longer bonds may be left out.", "A shallow level's depth isn't the hybrid's own, since the model takes its mass and permittivity from the study in r²SCAN.", "The remaining notes are on the crystal's structure and ground state.", "r²SCAN binds monovalent Cu in oxides too weakly against divalent Cu and the metal, by about 0.1 eV for each Cu atom in our test against measurement. So it makes Cu₂O unstable against CuO and Cu, though the real one is stable.", "r²SCAN puts Cu's and Ag's filled d levels too high, so such a compound's gap is typically 0.8 to 1.5 eV too narrow, and can close."], "caution": "Some of these results are doubtful; see the notes after them.", "structure": {"cell": {"a": 22.619, "b": 3.811, "c": 15.502, "beta": 91.55}, "sites": [["Cu", "2a", 0, 0, 0], ["Nb", "2c", 0, 0, 0.5], ["Nb", "4i", 0.0694, 0, 0.7285], ["Nb", "4i", 0.088, 0, 0.1805], ["Nb", "4i", 0.1389, 0, 0.9665], ["Nb", "4i", 0.156, 0, 0.4082], ["Nb", "4i", 0.2242, 0, 0.6384], ["Nb", "4i", 0.2927, 0, 0.8726], ["O", "2d", 0, 0.5, 0.5], ["O", "4i", 0.0125, 0, 0.2116], ["O", "4i", 0.0345, 0, 0.6198], ["O", "4i", 0.0731, 0, 0.0486], ["O", "4i", 0.0825, 0, 0.4531], ["O", "4i", 0.102, 0, 0.8649], ["O", "4i", 0.129, 0, 0.2896], ["O", "4i", 0.1526, 0, 0.6931], ["O", "4i", 0.1821, 0, 0.113], ["O", "4i", 0.1959, 0, 0.5267], ["O", "4i", 0.2235, 0, 0.9307], ["O", "4i", 0.2512, 0, 0.3624], ["O", "4i", 0.2664, 0, 0.7637], ["O", "4i", 0.3201, 0, 0.5989], ["O", "4i", 0.3456, 0, 0.0028], ["O", "4i", 0.3884, 0, 0.8336], ["O", "4i", 0.4294, 0, 0.2536]], "relaxed_in": "r²SCAN", "starting_structure": "a measured one from the Crystallography Open Database"}, "values": {"host_band_gap_eV": 1.97, "stable_charges": [1, 0], "transition_levels": [{"charges": "+1/0", "above_valence_band_eV": 1.97, "below_conduction_band_eV": 0.0, "kind": "shallow donor"}]}, "ground_state": {"method": "r²SCAN", "program": "our DFT code", "energy_above_hull_meV_per_atom": 3, "magnetic_order": "none"}, "notes_on_the_results": {"notes": ["By its imaginary polar vibration the perfect crystal would distort at 0 K, and these numbers are for the undistorted form.", "Charges from +1 to −1 were calculated, in a supercell of 141 atoms whose images lie 11.4 Å apart. There, at one mean-value k-point, away from Γ, VASP relaxed 13 defect structures with PBEsol, and then, with r²SCAN, the best at each charge that the defect held. A relaxation stops, often at its first step in the second functional, once it is predicted to gain under 4 meV more in the first or 8 meV in the second, and that gain is counted. One that runs out of steps may have up to 50 meV left. The size correction (after Kumagai and Oba) uses a static permittivity taken as 42 to over 200 by axis. In our DFT code's perturbation theory with r²SCAN a polar vibration is imaginary, at 131i cm⁻¹, so the crystal has no static permittivity of its own, and that vibration is taken as real and very soft. Of three sites it is on the one that is lowest at a charge of +1, by 0.37 and 2.48 eV in PBEsol. Its other charges were started only there, and on another site its levels may differ. Of the 17 sites that O has, only three were calculated.", "VASP then ran HSE06 on two of the defect's structures and on the perfect cell, with the atoms held. Those are the states that were stable in r²SCAN or might become so, and the hybrid hasn't tested any other charge. The valence-band top is the perfect cell's highest level, moved by r²SCAN's step from its k-point to the true top, and the gap of 2.0 eV is HSE06's by our DFT code.", "As the Fermi level rises through the gap, the defect's charge goes from +1 to 0. (+1/0) is shallow: no deeper state of its electron was found, and a hydrogen-like model with a calculated band mass of 0.83 free-electron masses binds it by under 0.01 eV. No negative state was found to be stable in the gap.", "Counting from the valence-band top, the study from r²SCAN's energies, in the same gap, has (+1/0) shallow, under 0.01 eV from the conduction-band bottom by a hydrogen-like model.", "At a charge of +1, it has 2 Nb at 2.41 to 2.48 Å and 4 O at 2.80 to 2.85 Å, where O had 2 Nb at 1.83 to 2.02 Å and 4 O at 2.74 to 2.81 Å, and lies 0.9 Å off the site.", "In HSE06 some of the charge is in a band at a charge of 0, so that state is left out.", "At a charge of −1 the extra electrons spread widely from each of the search's usual starting structures that settled in PBEsol, whose conduction band lies too low. So four distorted starting structures were relaxed again at a k-point where that band lies 0.26 eV higher. None gave a settled structure with those electrons localised in the gap. A DX centre isn't ruled out.", "These further numbers aren't settled. A state at a charge of 0 isn't counted, since some of the charge is in a band. If it is counted, then by HSE06's own states, at +1 and 0, (+1/0) lies 0.03 eV below the conduction-band bottom. The energy of so spread an electron depends on the cell. At its one k-point, the perfect crystal's lowest empty level lies 0.04 eV above the conduction-band bottom, and the electron gains up to 0.07 eV by exchange with itself."], "on_the_method": {"known_error": "Twenty donors' levels were 0.13 eV from measured ones on average, but the eight deeper than 0.1 eV were 0.3 off and the worst 1.2."}}, "run_times": {"this_property": ["Our DFT code, r²SCAN single point (47 atoms, 20 k-points): 11 s on 16 vCPUs (AMD EPYC).", "Our DFT code, HSE06 single point with band energies (47 atoms, 20 k-points, bands at 3 k-points): 8.5 min on 32 vCPUs (Intel Xeon).", "Our DFT code, r²SCAN single point with band energies (47 atoms, 40 k-points, bands at 4 k-points): 11 s on 16 vCPUs (AMD EPYC).", "Our DFT code, r²SCAN DFPT Γ-point phonons, permittivity and Born charges with their ground state (47 atoms, 40 k-points, further k-points of its own for the field's response): 9.4 min on 16 vCPUs (AMD EPYC).", "pydefect, finite-size charge corrections, 14 runs: 2 to 5 s each on 4 vCPUs (AMD EPYC), summing to 45 s.", "Its runs, timed or not, include those on the perfect crystal, and the semilocal search for the defect's structures."]}}